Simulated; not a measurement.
{"material": "amorphous SiO₂/largely crystalline HfO₂ with an oxide layer of 75% V and 25% Nb", "family": "dipole layers between amorphous silica and largely crystalline hafnia", "design": {"dopant": "V", "codopant": "Nb", "share": 25}, "added_cations_1e14_per_cm2": {"Nb": 1.81, "V": 5.44}, "method": "Learned potentials made this structure. NEP89 quenched the two films, and PET-MAD relaxed them, and then, with every mass set to 25 u, melted the middle of the stack at 5000 K, held it at 3200 K for 4.5 ps, cooled it to 1400 K in 9 ps and then to 100 K, and relaxed it. r²SCAN at 500 eV (PAW, Γ point, dipole correction) then relaxed it for up to 12 steps, towards 0.12 eV/Å. Atoms tagged 0 stayed where the potentials put them, and those tagged 2 moved as one body. The undoped stacks' and crystalline oxides' values were calculated beforehand in the DFT code, with the same PAW files. A threshold shift is the vacuum step of a blank, which is the same stack with a layer of HfO₂, less this stack's.", "check_against_measurements": "This method missed its check: for six elements, differences between mean shifts were 0.32 V off, where 0.25 was allowed and predicting no change gives 0.44. That supports a large change's direction, and not its size. The other quantities are unchecked. No measured shift was compared for Nb. No measured shift was compared for V.", "limits": "There is no silicon channel, gate metal or fixed charge, and the layer was put at the interface by hand. The potentials have no explicit long-range electrostatics. PET-MAD's energies favour large dipoles more than r²SCAN's do, so it probably exaggerates differences between layers. The slab's free faces can set its gap. The melt's height is fixed by an assumed volume for each oxide, which the added thickness mostly repeats.", "note": "This is one small glass. Its step scatters from glass to glass by 0.6 to 1.2 V, depending on the layer, so only the mean of many is a prediction. A state's shares are as the DFT code divides it among the atoms, and another division would give other shares.", "zero_of_the_shifts": "The blank only adds HfO₂ to HfO₂, which should shift nothing, yet its vacuum step lies 0.26 ± 0.05 V from that of the stack with no layer, for an unknown cause. So the zero of these shifts is unsure by about that much, and those from the blank were mostly more negative than the measured ones.", "threshold_shift_of_all_cells_V": {"mean": -0.271, "standard_error": 0.072, "cells": 125, "mean_from_the_stack_with_no_layer": -0.012}, "r2SCAN": {"vacuum_step_hafnia_less_silica_eV": -1.528, "slab_gap_eV": 1.883, "highest_filled_state_shares": {"O": 0.95, "Si": 0.0, "Hf": 0.04, "V": 0.0, "Nb": 0.01}, "lowest_empty_state_shares": {"O": 0.27, "Si": 0.0, "Hf": 0.02, "V": 0.71, "Nb": 0.0}, "threshold_shift_V": -0.149, "largest_force_left_eV_per_angstrom": 0.113, "dopants": {"Nb": {"effective_coordination_number": 5.1, "oxygen_bond_angstrom": 1.946, "share_of_its_oxygens_on_Si": 0.0, "share_of_its_oxygens_on_Hf": 0.83}, "V": {"effective_coordination_number": 3.92, "oxygen_bond_angstrom": 1.726, "share_of_its_oxygens_on_Si": 0.14, "share_of_its_oxygens_on_Hf": 0.5}}, "Si_O_Si_bridges": 46, "oxygens_on_one_Si": 4, "O_O_bonds": 0}, "structure_from_the_learned_potentials": {"cell_angstrom": [10.5, 10.5, 30.0], "elements": "O O O O Si O O Si Si Si O O Si O O O O Si Si O O O O O Si Si O Si O O O O O Si Si Si O Si Si Si Si O O O O O O Si O O O O O O O O O O Si Si Si O O Si O O Si O O O Si O O O Hf O O Hf O O O Hf O O Hf O Hf Hf O O O O Hf Hf Hf O O O Hf Hf O O O O O O O Hf Hf Hf Hf O O Hf Hf O O O O Hf O O Hf Hf O Hf O Hf O O O Hf O O O O O O Hf O O O O O V O Nb O O V O O O O O O O O V O V Nb O O O O O O V V O O", "tags": "0100101111100111011011101001101010000000011100100110101000010000011011102121121212222122211211122112222222111111122211111211211212121212222212111111111111111111111111111111", "positions_angstrom": [[6.782, 2.084, 7.47], [10.239, 7.399, 9.941], [2.41, 1.189, 8.267], [6.141, 0.869, 5.23], [1.399, 6.104, 12.078], [6.708, 7.78, 6.498], [5.592, 7.488, 12.074], [10.414, 0.647, 11.349], [10.284, 5.741, 9.684], [6.833, 8.542, 11.872], [3.111, 3.343, 12.884], [4.824, 8.987, 5.351], [7.979, 6.825, 6.916], [5.157, 2.122, 11.96], [4.734, 6.155, 9.867], [2.96, 6.571, 11.812], [10.348, 5.186, 8.152], [2.498, 0.376, 9.713], [8.598, 7.294, 9.791], [9.706, 1.882, 7.872], [1.407, 0.964, 10.782], [8.227, 8.371, 12.788], [8.662, 5.666, 10.126], [5.014, 4.557, 7.667], [5.338, 0.747, 11.109], [10.426, 5.354, 6.536], [1.465, 5.712, 6.084], [2.417, 4.218, 14.086], [2.163, 9.351, 9.282], [2.702, 5.34, 8.362], [0.896, 5.259, 10.75], [10.083, 3.88, 5.98], [9.993, 1.337, 12.745], [9.359, 0.531, 8.706], [7.016, 2.098, 5.857], [4.957, 0.007, 5.958], [5.346, 5.989, 5.408], [6.513, 0.741, 8.327], [1.21, 9.049, 7.99], [5.143, 7.518, 6.018], [9.977, 2.309, 6.326], [7.455, 8.218, 10.409], [10.216, 9.545, 11.46], [1.309, 5.11, 13.341], [9.336, 6.486, 6.041], [7.905, 10.429, 8.345], [3.888, 0.308, 10.532], [2.366, 6.455, 7.235], [0.948, 1.643, 5.991], [9.434, 3.245, 17.124], [6.184, 1.173, 9.816], [7.331, 5.355, 7.106], [0.28, 7.213, 12.511], [8.602, 1.874, 5.517], [3.931, 3.698, 10.134], [1.222, 7.476, 7.78], [6.362, 3.542, 5.457], [3.753, 7.246, 6.881], [2.174, 0.802, 6.671], [4.573, 6.339, 11.498], [5.979, 4.816, 6.386], [10.334, 9.829, 8.265], [5.356, 10.391, 7.556], [4.13, 4.898, 8.983], [1.809, 9.721, 6.643], [7.267, 6.741, 19.102], [4.301, 3.498, 11.76], [3.577, 0.885, 5.85], [9.355, 1.068, 10.217], [5.038, 4.903, 12.136], [9.882, 8.536, 12.668], [8.545, 7.534, 8.236], [7.646, 5.569, 22.944], [4.39, 2.569, 18.633], [2.395, 6.688, 23.24], [2.629, 8.503, 13.896], [0.57, 9.48, 18.932], [9.397, 1.436, 23.241], [9.391, 6.95, 21.093], [7.644, 8.095, 22.751], [8.386, 10.105, 15.03], [4.145, 4.104, 24.34], [4.136, 2.848, 22.757], [5.895, 8.061, 24.703], [2.394, 1.439, 23.242], [6.375, 3.142, 16.937], [5.897, 6.687, 23.235], [4.144, 9.354, 24.338], [2.398, 5.254, 24.77], [2.277, 9.43, 20.887], [0.489, 1.608, 19.093], [0.642, 8.094, 22.754], [5.357, 9.318, 17.769], [2.14, 0.258, 19.36], [4.164, 2.949, 20.723], [5.898, 5.253, 24.764], [0.643, 2.845, 22.759], [3.581, 9.587, 18.736], [0.808, 2.894, 17.079], [5.896, 1.437, 23.24], [9.396, 2.809, 24.712], [2.392, 8.061, 24.71], [5.895, 0.001, 24.767], [2.396, 0.003, 24.768], [4.144, 0.322, 22.948], [7.644, 2.845, 22.756], [7.916, 1.89, 19.132], [7.964, 1.944, 16.979], [9.338, 0.3, 19.46], [2.546, 5.518, 19.514], [4.12, 8.343, 20.604], [1.033, 6.921, 19.009], [1.584, 6.556, 16.242], [0.645, 9.35, 24.339], [7.646, 9.349, 24.337], [9.396, 10.5, 24.768], [9.245, 0.388, 17.386], [2.417, 6.892, 21.104], [5.86, 7.011, 21.154], [0.567, 3.093, 20.551], [5.842, 9.195, 19.83], [7.646, 0.32, 22.95], [0.74, 8.006, 17.353], [7.716, 8.117, 20.554], [9.394, 8.058, 24.706], [0.551, 8.134, 20.683], [4.172, 2.726, 15.904], [7.647, 4.103, 24.337], [5.899, 1.982, 21.138], [9.394, 5.252, 24.766], [0.035, 9.368, 13.944], [0.646, 4.102, 24.343], [2.546, 1.622, 20.861], [5.894, 2.812, 24.708], [9.493, 7.894, 16.599], [0.646, 0.318, 22.949], [0.647, 5.567, 22.95], [2.394, 2.812, 24.714], [9.397, 6.686, 23.237], [4.137, 8.097, 22.754], [9.353, 4.086, 20.596], [4.144, 5.571, 22.949], [9.42, 1.624, 21.15], [8.268, 9.119, 18.803], [3.326, 1.194, 15.913], [1.709, 3.492, 15.359], [7.789, 3.025, 20.673], [6.645, 8.2, 16.726], [3.354, 4.92, 17.443], [9.375, 0.995, 14.411], [5.697, 5.206, 17.799], [4.258, 6.985, 19.125], [6.757, 4.409, 20.126], [1.696, 9.357, 16.235], [1.219, 4.054, 18.693], [6.686, 0.22, 17.273], [8.238, 2.136, 14.883], [4.399, 4.803, 20.12], [1.718, 9.61, 14.548], [9.409, 9.447, 20.959], [4.82, 3.576, 17.363], [8.17, 9.252, 16.737], [2.597, 0.694, 14.404], [6.154, 10.044, 11.891], [0.119, 1.312, 15.426], [4.362, 10.491, 16.285], [2.235, 4.152, 20.975], [2.278, 1.316, 17.304], [3.237, 6.177, 16.166], [5.846, 5.876, 19.343], [4.093, 7.523, 16.501], [3.558, 5.293, 14.681]]}, "structure_after_r2SCAN": {"cell_angstrom": [10.5, 10.5, 30.0], "elements": "O O O O Si O O Si Si Si O O Si O O O O Si Si O O O O O Si Si O Si O O O O O Si Si Si O Si Si Si Si O O O O O O Si O O O O O O O O O O Si Si Si O O Si O O Si O O O Si O O O Hf O O Hf O O O Hf O O Hf O Hf Hf O O O O Hf Hf Hf O O O Hf Hf O O O O O O O Hf Hf Hf Hf O O Hf Hf O O O O Hf O O Hf Hf O Hf O Hf O O O Hf O O O O O O Hf O O O O O V O Nb O O V O O O O O O O O V O V Nb O O O O O O V V O O", "tags": "0100101111100111011011101001101010000000011100100110101000010000011011102121121212222122211211122112222222111111122211111211211212121212222212111111111111111111111111111111", "positions_angstrom": [[6.782, 2.084, 7.47], [10.235, 7.357, 9.956], [2.41, 1.189, 8.267], [6.141, 0.869, 5.23], [1.43, 6.059, 12.088], [6.708, 7.78, 6.498], [5.626, 7.459, 12.091], [10.449, 0.622, 11.324], [10.283, 5.702, 9.699], [6.866, 8.521, 11.883], [3.152, 3.329, 12.85], [4.824, 8.987, 5.351], [7.979, 6.825, 6.916], [5.189, 2.099, 11.949], [4.751, 6.15, 9.86], [2.992, 6.513, 11.798], [10.348, 5.186, 8.152], [2.521, 0.364, 9.702], [8.599, 7.251, 9.784], [9.706, 1.882, 7.872], [1.436, 0.954, 10.77], [8.283, 8.378, 12.787], [8.655, 5.626, 10.109], [5.014, 4.557, 7.667], [5.357, 0.722, 11.108], [10.426, 5.354, 6.536], [1.465, 5.712, 6.084], [2.52, 4.2, 14.081], [2.176, 9.342, 9.273], [2.702, 5.34, 8.362], [0.886, 5.211, 10.775], [10.083, 3.88, 5.98], [10.064, 1.3, 12.736], [9.359, 0.531, 8.706], [7.016, 2.098, 5.857], [4.957, 0.007, 5.958], [5.346, 5.989, 5.408], [6.513, 0.741, 8.327], [1.21, 9.049, 7.99], [5.143, 7.518, 6.018], [9.977, 2.309, 6.326], [7.476, 8.183, 10.424], [10.25, 9.52, 11.418], [1.38, 5.098, 13.38], [9.336, 6.486, 6.041], [7.905, 10.429, 8.345], [3.908, 0.284, 10.53], [2.366, 6.455, 7.235], [0.948, 1.643, 5.991], [9.715, 3.154, 17.17], [6.193, 1.159, 9.818], [7.331, 5.355, 7.106], [0.324, 7.184, 12.514], [8.602, 1.874, 5.517], [3.946, 3.685, 10.118], [1.222, 7.476, 7.78], [6.362, 3.542, 5.457], [3.753, 7.246, 6.881], [2.174, 0.802, 6.671], [4.61, 6.312, 11.493], [5.979, 4.816, 6.386], [10.334, 9.829, 8.265], [5.356, 10.391, 7.556], [4.13, 4.898, 8.983], [1.809, 9.721, 6.643], [7.615, 6.671, 19.092], [4.342, 3.476, 11.732], [3.577, 0.885, 5.85], [9.372, 1.064, 10.22], [5.098, 4.872, 12.101], [9.948, 8.525, 12.644], [8.545, 7.534, 8.236], [8.015, 5.521, 22.957], [4.592, 2.486, 18.648], [2.764, 6.64, 23.253], [2.76, 8.5, 13.758], [0.919, 9.432, 18.946], [9.766, 1.388, 23.254], [9.756, 6.892, 21.092], [8.013, 8.047, 22.764], [8.622, 10.024, 15.095], [4.514, 4.056, 24.353], [4.505, 2.8, 22.77], [6.264, 8.013, 24.716], [2.763, 1.391, 23.255], [6.615, 2.979, 17.002], [6.266, 6.639, 23.248], [4.513, 9.306, 24.351], [2.766, 5.206, 24.783], [2.635, 9.384, 20.904], [0.826, 1.545, 19.104], [1.011, 8.046, 22.767], [5.641, 9.221, 17.756], [2.487, 0.208, 19.381], [4.518, 2.904, 20.739], [6.267, 5.205, 24.777], [1.012, 2.797, 22.772], [3.878, 9.517, 18.72], [1.083, 2.814, 17.117], [6.265, 1.389, 23.253], [9.765, 2.761, 24.725], [2.761, 8.013, 24.723], [6.264, -0.047, 24.78], [2.765, -0.045, 24.781], [4.513, 0.274, 22.961], [8.013, 2.797, 22.769], [8.246, 1.806, 19.167], [8.257, 1.846, 17.018], [9.677, 0.234, 19.48], [2.894, 5.456, 19.514], [4.469, 8.27, 20.613], [1.418, 6.884, 19.023], [1.867, 6.476, 16.268], [1.014, 9.302, 24.352], [8.015, 9.301, 24.35], [9.765, 10.452, 24.781], [9.558, 0.307, 17.408], [2.796, 6.833, 21.111], [6.223, 6.944, 21.158], [0.93, 3.029, 20.57], [6.164, 9.126, 19.822], [8.015, 0.272, 22.963], [1.081, 7.966, 17.364], [8.066, 8.028, 20.566], [9.763, 8.01, 24.719], [0.912, 8.083, 20.694], [4.383, 2.674, 15.907], [8.016, 4.055, 24.35], [6.256, 1.938, 21.154], [9.763, 5.204, 24.779], [0.184, 9.371, 13.878], [1.015, 4.053, 24.356], [2.891, 1.577, 20.889], [6.263, 2.764, 24.721], [9.827, 7.833, 16.658], [1.015, 0.27, 22.962], [1.016, 5.519, 22.963], [2.763, 2.764, 24.726], [9.766, 6.638, 23.25], [4.506, 8.049, 22.767], [9.718, 4.02, 20.62], [4.513, 5.523, 22.962], [9.778, 1.564, 21.165], [8.611, 9.045, 18.845], [3.595, 1.096, 15.888], [1.897, 3.467, 15.384], [8.144, 2.968, 20.693], [6.951, 8.088, 16.766], [3.671, 4.857, 17.432], [9.574, 0.919, 14.425], [6.023, 5.091, 17.799], [4.622, 6.941, 19.091], [7.119, 4.346, 20.129], [1.942, 9.283, 16.138], [1.545, 3.987, 18.71], [6.984, 0.11, 17.332], [8.444, 2.05, 14.937], [4.75, 4.749, 20.123], [1.888, 9.604, 14.461], [9.775, 9.39, 20.984], [5.069, 3.472, 17.366], [8.462, 9.15, 16.791], [2.85, 0.657, 14.373], [6.172, 10.016, 11.888], [0.362, 1.236, 15.393], [4.658, 10.41, 16.259], [2.592, 4.107, 20.986], [2.544, 1.205, 17.271], [3.511, 6.096, 16.138], [6.194, 5.8, 19.314], [4.368, 7.458, 16.4], [3.715, 5.247, 14.616]]}, "run_times": ["melt and quench of 2 cells with the learned potential PET-MAD, 64 runs (172 atoms): 3,737 to 7,446 s each on 4 vCPUs (AMD EPYC, Intel Xeon).", "r²SCAN relaxation, 128 runs (172 atoms): 113 to 1,363 s each on 16 vCPUs (AMD EPYC, Intel Xeon).", "HSE06 single point, 4 runs (172 atoms): 660 to 1,230 s each on 16 vCPUs (AMD EPYC, Intel Xeon)."]}